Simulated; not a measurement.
{"material": "amorphous Y₂Si₂O₇", "nominal_atomic_percent": {"O": 63.64, "Si": 18.18, "Y": 18.18}, "how_its_cells_were_made": "The learned potential PET-MAD-S 1.6 cooled 6 melts of about 99 atoms (starting temperature 3600 to 4300 K) at 80 to 95 K/ps, with its pressure corrected to DFT's, to 45% of their starting temperature, and then to 300 K in a few ps. VASP, in r²SCAN+rVV10 without spin, then relaxed each glass's atoms and volume at 0 K. Springs kept the hot anions from pairing. So fast a quench leaves more disorder than a real glass has, and the composition may really crystallise or unmix.", "cells": 6, "density": {"method": "The volume that VASP's r²SCAN+rVV10 gave after the learned potential's quench.", "known_error": "It was 4% from the measured density (root mean square) in 45 oxide glasses and dense films.", "g_per_cm3": 3.97}, "thermal_conductivity": {"method": "Calculated by the harmonic theory of Allen and Feldman, in r²SCAN+rVV10 without spin, by our plane-wave PAW DFT code. That relaxed each cell's atoms again at its volume, to 0.003 eV/Å, and found its force constants by perturbation theory, at 500 eV and Γ. They were interpolated to 4×4×4 wavevectors, with the long-ranged forces of the Born charges. A mode's diffusivity sums its couplings to the others by the heat flux, and we gave that sum's delta function a Gaussian's standard deviation of 1.2 to 1.3 meV, which is four spacings of the lower half of the modes. The modes have Bose–Einstein statistics, and the structure is frozen at every temperature. Anharmonicity, the long free paths of sound waves, any electrons' heat and a film's interfaces are left out.", "known_error": "It usually reads low, and it failed its check on films. For about 55 bulk oxide glasses at room temperature, it gave a median 0.8 of the measured value, and 0.65 to 1.1 for eight in ten. About a quarter of those were measured as diffusivities, which we multiplied by our own heat capacities. For 19 oxide and nitride films the median was 0.8 too, but that range was 0.5 to 1.6, and it predicted the changes between one laboratory's films no better than assuming none. In–Zn and In–Ga–Zn oxides read 0.45 to 0.75, and no oxide of Hf or Zr could be checked. Other temperatures are nearly unchecked, and the cold values can be much lower still, as Si₃N₄'s was at 100 K.", "numerical_tests": "In tests on three to fourteen oxide cells each, other k-points, a higher cutoff or HSE06 moved the value at 300 K by under 2%. Twice the atoms moved Al₂O₃'s by 2%, and SiO₂'s by −1 ± 8%. VASP's force constants, with our own sum, agreed within 3% in two cells.", "at_300_k_w_per_m_k": 0.749, "its_standard_error_over_the_cells": 0.006, "by_cell_at_300_k_w_per_m_k": {"1": 0.748, "2": 0.745, "3": 0.751, "4": 0.76, "5": 0.724, "6": 0.764}, "thermal_diffusivity_at_300_k_mm2_per_s": 0.348, "by_temperature_w_per_m_k": {"100 K": 0.412, "150 K": 0.549, "200 K": 0.64, "250 K": 0.703, "300 K": 0.749, "400 K": 0.81, "500 K": 0.847, "600 K": 0.87}}, "minimum_thermal_conductivity": {"method": "Cahill and Pohl's formula, for comparison, with the speeds of sound from Voigt's averages of VASP's r²SCAN+rVV10 elastic constants. For those a learned potential proposed how the ions follow a strain.", "known_error": "For about 75 oxides and nitrides, the value at 300 K was a median 1.0 times the measured one, and 0.7 to 1.6 for eight in ten. Such cells' Young's moduli average about a fifth under the measured ones, so the speeds are probably a tenth low.", "longitudinal_and_transverse_speeds_km_per_s": [5.67, 3.04], "at_300_k_w_per_m_k": 1.0, "at_high_temperature_w_per_m_k": 1.2}, "thermodynamics": {"method": "Our harmonic sums over the same r²SCAN+rVV10 modes of our DFT code, at constant volume.", "known_error": "They weren't checked against measurements. They leave out anharmonicity, expansion, the glass transition and the configurational entropy.", "heat_capacity_j_per_g_k": {"100 K": 0.218, "150 K": 0.331, "200 K": 0.42, "250 K": 0.488, "300 K": 0.543, "400 K": 0.62, "500 K": 0.668, "600 K": 0.7}, "vibrational_entropy_at_300_k_j_per_k_and_mole_of_atoms": 17.4, "zero_point_energy_mev_per_atom": 83.7}, "vibrations": {"method": "Our sums over the same harmonic r²SCAN+rVV10 modes and Allen–Feldman diffusivities of our DFT code, with the cells pooled. A participation ratio is 1 where all atoms share a mode's energy equally.", "known_error": "They weren't checked against measurements. In four cells of various glasses, VASP's wavenumbers agreed within about 5 cm⁻¹ (root mean square). So small a cell describes the lowest band poorly, and overstates a localised mode's participation ratio.", "columns": ["per cent of the modes", "their mean diffusivity in mm²/s", "per cent of the conductivity at 300 K", "their mean participation ratio at Γ", "per cent of the infrared intensity at Γ, by the Born charges of every cell"], "by_wavenumber_per_cm": {"0 to 100": [6.8, 0.751, 21.3, 0.28, 0.8], "100 to 200": [17.0, 0.473, 32.4, 0.35, 4.6], "200 to 300": [16.3, 0.319, 19.5, 0.43, 11.5], "300 to 400": [13.1, 0.228, 10.0, 0.36, 8.7], "400 to 500": [11.7, 0.243, 8.2, 0.37, 12.6], "500 to 600": [9.3, 0.228, 5.3, 0.33, 7.1], "600 to 700": [3.4, 0.08, 0.6, 0.14, 3.3], "700 to 800": [2.9, 0.058, 0.3, 0.11, 3.4], "800 to 900": [5.0, 0.071, 0.4, 0.1, 11.5], "900 to 1000": [8.2, 0.166, 1.3, 0.17, 21.3], "1000 to 1100": [5.1, 0.226, 0.8, 0.14, 12.4], "1100 to 1200": [1.1, 0.169, 0.1, 0.06, 2.7]}}, "dielectric_response": {"method": "Perturbation theory in r²SCAN+rVV10 by our DFT code, on a shifted 2×2×2 mesh, with the ions' part from the harmonic modes at Γ. One soft mode can dominate that part in a cell, so these are medians over every cell.", "known_error": "These weren't themselves checked against measurements. In 356 oxide cells both constants were a median 2% above those of a method in VASP, whose static constant erred by about 25% against measured oxides. That one was 1.6 to 1.8 times too high for five of nine films with much La or Zr, and only 0.4 to 0.6 of the four highest measured constants, those of Nb₂O₅, SrTa₂O₆, LaLuO₃ and a bismuth borate.", "electronic_dielectric_constant": 3.11, "static_dielectric_constant": 11.0, "mean_born_charges_e": {"O": -1.97, "Si": 3.19, "Y": 3.7}}, "run_times": ["r²SCAN+rVV10 relaxation, perturbation theory with a field and Allen–Feldman sums in our DFT code, 6 runs (99 atoms): 438 to 553 s each on 16 vCPUs (AMD EPYC)."]}